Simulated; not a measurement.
{"property": "how strain changes a point defect's energies", "host": "fcc Pt", "formula": "Pt", "defect": "Zr on a site of Pt", "symbol": "Zr_Pt", "method": "Plane-wave PAW DFT, in a supercell of 108 sites with 6×6×6 k-points, Methfessel–Paxton smearing of 0.2 eV and the defect's own symmetry, at 0 K and without vibrations, dispersion or spin–orbit coupling. It started on that site and was rattled and relaxed, and no other site was searched. PBEsol relaxed the atoms to 0.005 eV/Å without strain, and to 0.01 at each strain of the series. r²SCAN and RPBE each moved the atoms again, without strain. Each method has its own lattice and elastic constants, and its cutoff's middle is 390 eV in PBEsol, 570 eV in r²SCAN and 390 eV in RPBE. Each relaxed cell was searched for lower electronic states of that symmetry. A strained one starts from the unstrained structure and magnetic order, so another form may come lower under strain. Dipoles come from the stress less the perfect supercell's, averaged over the defect's own symmetry.", "known_error": "On about 4×4×4 k-points the main method (PBEsol, or RPBE in Fe, Co and Ni) missed 63 measured volumes of solutes and vacancies in elemental metals by just over 25% of their mean size on average, with every clear sign right, which narrowly fails a mark that was set beforehand. It was worst in iron and for both vacancies that were checked, whose contractions came out about twice the measured ones. No compound was checked. The series' departures from straight lines depend on the k-mesh, and are unsure.", "definitions": "Strain and stress are positive in tension. The conventional cell's a lies along x and its b in the plane of x and y, and tensors are listed as xx, yy, zz, yz, xz and xy. The elastic dipole is minus the formation energy's slope in the strain, with the atoms' chemical potentials fixed. The relaxation volume is that energy's slope in the pressure, where 1 Å³ is 6.24 meV/GPa. It's the crystal's change of volume at a fixed number of sites. An atom's listed neighbours are only its nearest, and may leave out bonds that are over about a tenth longer. Under biaxial strain the crystal is a film on the named plane with a free face, and under uniaxial stress a bar along the named direction with free sides, both by linear elasticity.", "notes": ["r²SCAN has no value for the defect, since the perfect supercell fell into another electronic state."], "host_crystal": {"space_group": "Fm-3m", "a_b_c_Å": {"PBEsol": [3.918, 3.918, 3.918], "r²SCAN": [3.94, 3.94, 3.94], "RPBE": [3.992, 3.992, 3.992]}, "volume_per_atom_Å3": {"PBEsol": 15.03, "r²SCAN": 15.29, "RPBE": 15.91}, "bulk_modulus_GPa": {"PBEsol": 288, "r²SCAN": 272, "RPBE": 231}, "elastic_constants_in_PBEsol_GPa": {"C11": 359, "C12": 253, "C44": 76}}, "structure_in_PBEsol": {"point_group_within_0.04_Å": "m-3m", "in_words": "One Zr has 12 Pt at 2.77 Å, and lies on a site of Pt, which in the perfect crystal has 12 neighbours at a mean 2.77 Å.", "nearest_atoms_Å": ["Zr 0.00 0.00 0.00", "Pt 1.96 1.96 0.00", "Pt 1.96 0.00 1.96", "Pt 1.96 0.00 -1.96", "Pt -1.96 1.96 0.00", "Pt -1.96 -1.96 0.00", "Pt 0.00 -1.96 -1.96", "Pt -1.96 0.00 1.96", "Pt 0.00 1.96 1.96", "Pt 0.00 -1.96 1.96", "Pt 1.96 -1.96 0.00", "Pt -1.96 0.00 -1.96", "Pt 0.00 1.96 -1.96"]}, "Bader_charges_and_volumes_in_PBEsol": "Zr +1.80 e and 11.0 Å³", "elastic_dipole_eV": {"PBEsol": [7.2, 7.2, 7.2, 0.0, 0.0, 0.0], "RPBE": [6.2, 6.2, 6.2, 0.0, 0.0, 0.0]}, "relaxation_volume_Å3": {"PBEsol": 4.0, "RPBE": 4.3}, "slopes_of_the_formation_energy": {"meV_per_%_of_biaxial_strain": {"(1 1 1)": {"PBEsol": -56, "RPBE": -46}}, "meV_per_%_of_strain_under_uniaxial_stress": {"[1 0 0]": {"PBEsol": -12, "RPBE": -11}}}, "agreement_of_the_methods": "Each of the defect's volumes and slopes has 2 methods. Of the 3 that aren't close to zero, they agree on every sign, and their range is a median 16% of the largest size.", "series_in_PBEsol": {"hydrostatic_pressure": {"volume_change_%": [-1.5, 0.0, 1.5], "pressure_GPa": [4.5, 0.0, -4.13], "defect": {"change_in_formation_energy_meV": [109, 0, -106], "mean_distance_from_Zr_to_its_12_nearest_Pt_Å": [2.754, 2.767, 2.781]}}, "biaxial_strain_on_(1 1 1)": {"strain_%": [-2.0, -1.0, 0.0, 1.0, 2.0], "stress_GPa": [-8.05, -3.65, 0.0, 3.17, 6.1], "volume_change_per_unit_strain": 0.78, "defect": {"change_in_formation_energy_meV": [171, 72, 0, -40, -51], "mean_distance_from_Zr_to_its_12_nearest_Pt_Å": [2.753, 2.76, 2.767, 2.775, 2.782]}}, "uniaxial_stress_along_[1 0 0]": {"strain_%": [-1.0, 0.0, 1.0], "stress_GPa": [-1.44, 0.0, 1.56], "volume_change_per_unit_strain": 0.17, "defect": {"change_in_formation_energy_meV": [14, 0, -12], "mean_distance_from_Zr_to_its_12_nearest_Pt_Å": [2.766, 2.767, 2.769]}}}, "run_times": ["PBEsol relaxation, in the DFT code (108 atoms): 66 s on 32 vCPUs (Intel Xeon).", "PBEsol relaxation and search for lower states of the perfect supercell, in the DFT code (108 atoms): 134 s on 32 vCPUs (AMD EPYC).", "PBEsol relaxation and search for lower states, in the DFT code (108 atoms): 306 s on 32 vCPUs (AMD EPYC 9755).", "PBEsol relaxations and searches for lower states under strain of the perfect supercell, in the DFT code, 3 runs (108 atoms): 250 to 913 s each on 32 vCPUs (AMD EPYC).", "PBEsol relaxations and searches for lower states under strain, in the DFT code, 3 runs (108 atoms): 505 to 2,160 s each on 32 vCPUs (Intel Xeon).", "r²SCAN relaxation and search for lower states of the perfect supercell, in the DFT code (108 atoms): 487 s on 32 vCPUs (Intel Xeon).", "r²SCAN relaxation and search for lower states, in the DFT code (108 atoms): 2,533 s on 32 vCPUs (Intel Xeon).", "RPBE relaxation and search for lower states of the perfect supercell, in the DFT code (108 atoms): 155 s on 32 vCPUs (AMD EPYC).", "RPBE relaxation and search for lower states, in the DFT code (108 atoms): 509 s on 32 vCPUs (Intel Xeon)."]}